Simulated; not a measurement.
{"formula": "In2TiO5", "space_group": "Pnma", "property": "point defect", "of": {"defect": "interstitial O"}, "method": {"name": "r²SCAN supercell at one k-point, searched from several starting structures in PBEsol, corrected for its size, and set against HSE06's band edges", "program": "VASP 6.6.1, with our DFT code for the band edges and the permittivity, and pydefect 0.10.1 for the correction", "known_error": "This sort of defect wasn't checked systematically, but donors' levels deeper than 0.1 eV were 0.4 eV from measured ones on average, and anion vacancies' 0.6 eV; formation energies were 0.5 eV off for Schottky and Frenkel pairs, nearly all in halides, and a like calculation of neutral oxygen vacancies was 0.8 eV off."}, "notes": ["Charges from +2 to −2 were calculated, in a supercell of 128 atoms whose images lie 10.1 Å apart. There, at one mean-value k-point, away from Γ, VASP relaxed 17 defect structures with PBEsol, and then, with r²SCAN, the best at each charge that the defect held. A relaxation stops, often at its first step in the second functional, once it is predicted to gain under 4 meV more in the first or 8 meV in the second, and that gain is counted. One that runs out of steps may have up to 50 meV left. The size correction (after Kumagai and Oba) uses a static permittivity of 18 to 28 by axis.", "The remaining notes are on the crystal's structure and ground state.", "The gap in r²SCAN is typically 20 to 30% too narrow, by our tests."], "structure": {"cell": {"a": 7.277, "b": 3.5, "c": 14.955}, "sites": [["In", "4c", 0.0999, 0.25, 0.0835], ["In", "4c", 0.1725, 0.25, 0.7395], ["Ti", "4c", 0.1088, 0.25, 0.4222], ["O", "4c", 0.2411, 0.25, 0.3195], ["O", "4c", 0.3464, 0.25, 0.4957], ["O", "4c", 0.3714, 0.25, 0.1487], ["O", "4c", 0.4264, 0.25, 0.9545], ["O", "4c", 0.4391, 0.25, 0.6756]], "relaxed_in": "r²SCAN", "starting_structure": "a calculated one from the Materials Project"}, "values": {"host_band_gap_eV": 3.69, "stable_charges": [2, 1, 0, -2], "transition_levels": [{"charges": "+2/+1", "above_valence_band_eV": 0.63, "below_conduction_band_eV": 3.06}, {"charges": "+1/0", "above_valence_band_eV": 1.46, "below_conduction_band_eV": 2.23}, {"charges": "0/-2", "above_valence_band_eV": 2.33, "below_conduction_band_eV": 1.36}], "formation_energy_with_fermi_level_at_valence_band_top_eV": {"+2": 0.49, "+1": 1.12, "0": 2.58, "-1": 5.4, "-2": 7.24}, "formation_energy_with_fermi_level_in_mid_gap_eV": 2.58, "growth_for_these_energies": {"favours_the_defect": "most", "chemical_potentials_from_elements_at_0_K_eV": {"O": -1.1}, "in_equilibrium_with": ["O₂ gas at 1000 K and 1 bar"]}, "opposite_growth": {"chemical_potentials_from_elements_at_0_K_eV": {"O": -3.07}, "in_equilibrium_with": ["solid TiO₂ from the Materials Project", "solid InO from Alexandria"], "adds_to_formation_energy_eV": 1.97}, "unpaired_electrons": {"+2": 0, "+1": 1, "0": 0, "-2": 0}, "capture_of_a_carrier": {"charge_before": -1, "captures": "electron", "zero_phonon_line_eV": 1.85, "relaxation_energy_eV": 1.31, "mean_phonon_energy_meV": 61, "huang_rhys_factor": 21.6, "classical_barrier_to_nonradiative_capture_eV": 0.05, "emission_peak_if_radiative_eV": null, "emission_width_at_300_K_eV": null}}, "ground_state": {"method": "r²SCAN", "program": "our DFT code", "energy_above_hull_meV_per_atom": 0, "magnetic_order": "none"}, "notes_on_the_results": {"notes": ["Aligned by the mean electrostatic potential, HSE06's valence-band top lies 0.70 eV below r²SCAN's, and its conduction-band bottom 0.25 eV above r²SCAN's, whose gap is 2.74 eV with the supercell's settings. Unless it is said below, a deep level stays put while those edges move, so its depth changes by that edge's shift.", "The level (0/−2) takes more than one electron at once (negative U), and there the charge −1 lies 0.49 eV higher.", "At a charge of −2, it has 2 Ti at 2.00 Å, 2 In at 2.12 to 2.15 Å and 3 O at 2.28 to 2.42 Å. At a charge of 0, it has 1 O at 1.47 Å. At a charge of +1, with one unpaired electron and 81% of the atoms' spin on two O, it has 1 O at 1.34 Å. At a charge of +2, it has 2 O at 1.48 Å.", "From its element at 0 K, whatever else that would form, it costs 1.10 eV less.", "At a charge of −1 the defect can capture an electron from the conduction-band bottom, which frees 1.85 eV. The atoms then move, by 3.5 amu^½ Å in mass-weighted distance, and give 1.31 eV to phonons, so the emission peaks at 0.54 eV. Of that relaxation, 0.27 eV is the correction for the cell's size, mostly for the ions' polarisation beyond it. The motion and its forces are only those within the cell. By the forces that set off that motion, the phonons' mean energy is 61 meV, and so the Huang–Rhys factor is 22. That makes the band 0.67 eV wide at half its height in the cold, and 0.73 eV at 300 K. The two states' parabolas cross 0.05 eV up, which is the classical barrier to capture without light. Any error in HSE06's gap passes into these energies. This capture is at the level (−1/−2), 1.84 eV above the valence-band top and 1.85 eV below the conduction-band bottom. That isn't among the levels above, since the state at a charge of −1 misses being stable by 0.49 eV where it comes nearest. In that state, with one unpaired electron and 80% of the atoms' spin on two O, it has 2 Ti at 1.97 to 2.26 Å, 2 In at 2.12 to 2.24 Å and 2 O at 2.14 to 2.32 Å. Stiff modes rule the phonons' mean energy, so the Huang–Rhys factor is a lower bound. By these energies so much of what the capture frees goes to phonons that it would hardly give light, so its peak and width are only for information. In our tests in GaN, this method's emission peaks were 0.15 to 0.9 eV too low.", "O₂ is taken as no richer than at 1000 K and 1 bar, and all else is at 0 K. With the Fermi level less than 0.07 eV below the conduction-band bottom its energy is below zero, so it would form until it had pushed the Fermi level back.", "The level (+2/+1) lies inside r²SCAN's own valence band, and would leave the gap if it moved with that edge to HSE06's. By this method, the last hole at a charge of +2 is bound hardly more deeply, if at all, than one that traps itself in the perfect crystal, which gains 0.71 eV with its self-interaction avoided. So it may belong or pass to the host, and that charge may not be stable. Each charge's spin was chosen in PBEsol, at a k-point that splits degenerate levels, so a higher one may be the true one. Only its likeliest places were calculated, so a lower one may have been missed. Only the nearest neighbours are listed, so longer bonds may be left out. In such a compound of Ti, HSE06's gap may be too wide as well as too narrow, and the levels' depths err with it. The edges' error also passes into the formation energies of charged states, and of those with a shallow or localised carrier."]}, "run_times": {"this_property": ["Our DFT code, r²SCAN single point (32 atoms, 30 k-points): 18 s on 4 vCPUs (AMD EPYC).", "Our DFT code, HSE06 single point with band energies (32 atoms, 30 k-points, bands at 3 k-points): 3.9 min on 16 vCPUs (AMD EPYC).", "Our DFT code, r²SCAN single point with band energies (32 atoms, 64 k-points, bands at 4 k-points): 13 s on 16 vCPUs (AMD EPYC).", "Our DFT code, r²SCAN DFPT Γ-point phonons, permittivity and Born charges with their ground state (32 atoms, 42 k-points, further k-points of its own for the field's response): 1.8 min on 16 vCPUs (AMD EPYC).", "pydefect, finite-size charge corrections, 19 runs: 2 to 3 s each on 4 vCPUs, summing to 39 s.", "Its runs, timed or not, include those on the perfect crystal, and any on an element, but not those behind its hull of competing phases."]}}